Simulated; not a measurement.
{"formula": "PdPt4Cu", "space_group": "P4/mmm", "property": "electric field gradients and quadrupole couplings", "method": {"name": "r²SCAN", "program": "dft", "known_error": "In our tests on 74 crystals, none a known magnet or with a U, 83 quadrupole couplings lay typically 10% from the measured ones, but small ones can be far off, and in four salts with nearly degenerate d orbitals Fe's Mössbauer splittings were mostly 1.6 to 3 times too large."}, "notes": ["Spin–orbit coupling is left out, which can move the gradients at and beside Pt. In our tests it moved some heavy elements' by next to nothing, and Bi's in Bi₂Se₃ by over half.", "The gradients are those of the magnetic state, whose order, uneven filling of the orbitals or slight distortion can give a site a gradient or an asymmetry that the structure's symmetry forbids."], "caution": "Some of these results are doubtful; see the notes after them.", "values": {"sites": null}, "structure": {"cell": {"a": 2.756, "c": 11.544}, "sites": [["Pd", "1a", 0, 0, 0], ["Pt", "2g", 0, 0, 0.3456], ["Pt", "2h", 0.5, 0.5, 0.1712], ["Cu", "1d", 0.5, 0.5, 0.5]], "relaxed_in": "r²SCAN", "starting_structure": "a calculated one from the Alexandria database"}, "ground_state": {"method": "r²SCAN", "program": "dft", "energy_above_hull_meV_per_atom": 47, "magnetic_order": "ferromagnetic", "kind_of_order_is_decided_in_this_method": false}, "notes_on_the_results": {"notes": ["The gradients are for atoms at rest. Vzz is the tensor's principal value of largest size, in 10²¹ V/m², and η its asymmetry. A site's number counts its element's sites in the structure's order. None is given as a value, since a gradient at Pt didn't settle.", "At Pt1, Vzz = +1.79 along c and η = 0. A coarser mesh of k-points changes it by 8%.", "The gradient at Pt2 didn't settle, since its Vzz of about +0.14 changes by 0.13 on a coarser mesh of k-points.", "By Löwdin's projections, Pt1's d orbitals hold 9.05 electrons, and dxy + dx²−y² − (dxz + dyz)/2 − dz² is −0.09, with z along the axis of Vzz. These counts move charge from anions to cations, so they compare only between sites with like neighbours, and to about 0.03 electron. A positive imbalance makes Vzz more positive, but uneven p orbitals, which aren't counted, often outweigh it.", "Vzz at other sites: Pd +1.73, Cu −0.46.", "At another element's site that isn't called unsure, a coarser mesh of k-points may change the gradient by up to a quarter, or by 0.04 × 10²¹ V/m² where it is small.", "The remaining notes are on the crystal's structure and ground state.", "The magnetic order is undecided, since the lowest states are too close to rank with confidence. DFT often gives a metal weak moments that the real one lacks, so this one's may not be real.", "Spin–orbit coupling takes the ground state's largest spin moment from 0.34 to 0.09 μB."]}, "run_times": {"this_property": ["r²SCAN single point with electric field gradients, 2 runs (6 atoms, spin-polarised, 800 eV cutoff): 52 s (2,048 k-points) and 92 s (4,410 k-points) on 16 vCPUs (AMD EPYC).", "r²SCAN single point (6 atoms, 1,296 k-points, spin-polarised): 93 s on 4 vCPUs (AMD EPYC).", "Together these used 45 vCPU-minutes."]}}